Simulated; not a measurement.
{"formula": "AgNiO2", "space_group": "R-3m", "property": "shifts of the vibrations at Γ with pressure", "method": {"name": "harmonic modes at Γ, from force constants by displacements in r²SCAN+U, in cells with 2% less and more volume, with the shape and atoms relaxed, in the same magnetic order", "program": "The DFT code, with our own scripts for the modes and their slopes", "known_error": "In our only test on a metal, Sb, the slope was nearly twice the measured one, while in 14 insulators without moments, half of 62 measured slopes, all under 10 cm⁻¹ per GPa, were met within 0.4."}, "notes": ["A Grüneisen parameter is −d ln ν/d ln V, and a slope is that times the frequency over the bulk modulus, both at zero pressure and 0 K.", "In our tests, two codes' Grüneisen parameters differed by up to 0.15 for lines above 170 cm⁻¹, and mostly by up to 0.4 for those from 90 to 150, and none under 90 was compared. For a line near 90 cm⁻¹ that pressure softens fast, they were −5.9 and −4.4.", "In our tests on 20 non-magnetic metals in r²SCAN, 1.5 times the k-points along each axis changed the highest line's Grüneisen parameter by 3% or less in 18, and by 10 and 14% in the other two.", "The k-points can move a metal's low modes far: in our tests a denser mesh raised one by half in one metal, and made a large imaginary one real in another.", "Wavevectors q are in the reciprocal axes of the conventional cell.", "The remaining notes are on the crystal's structure and ground state.", "r²SCAN+U can choose the wrong magnetic order, or give one to a crystal that really has none."], "caution": "Some of these results are doubtful; see the notes after them.", "values": {"highest_mode_slope_cm-1_per_GPa": 5.6, "highest_mode_gruneisen_parameter": 1.4, "least_gruneisen_parameter_of_modes_from_50_cm-1": -0.5, "modes": [{"frequency_cm-1": 101, "symmetry": "Eu", "allowed_in": "infrared", "gruneisen_parameter": -0.5, "slope_cm-1_per_GPa": -0.3, "kinetic_energy_and_motion": "Ag 46%, Ni 39%, O 15%"}, {"frequency_cm-1": 259, "symmetry": "Eg", "allowed_in": "Raman", "gruneisen_parameter": 0.09, "slope_cm-1_per_GPa": 0.2, "kinetic_energy_and_motion": "O 100%; stretches Ni–O"}, {"frequency_cm-1": 296, "symmetry": "A2u", "allowed_in": "infrared", "gruneisen_parameter": 1.36, "slope_cm-1_per_GPa": 2.7, "kinetic_energy_and_motion": "Ni 58%, Ag 40%"}, {"frequency_cm-1": 500, "symmetry": "Eu", "allowed_in": "infrared", "gruneisen_parameter": 1.49, "slope_cm-1_per_GPa": 5.0, "kinetic_energy_and_motion": "O 69%, Ni 31%; stretches Ni–O"}, {"frequency_cm-1": 564, "symmetry": "A1g", "allowed_in": "Raman", "gruneisen_parameter": 1.32, "slope_cm-1_per_GPa": 5.1, "kinetic_energy_and_motion": "O 100%; stretches Ag–O and Ni–O"}, {"frequency_cm-1": 584, "symmetry": "A2u", "allowed_in": "infrared", "gruneisen_parameter": 1.4, "slope_cm-1_per_GPa": 5.6, "kinetic_energy_and_motion": "O 82%; stretches Ag–O and Ni–O"}], "bulk_modulus_GPa": 147, "percent_change_of_axes_for_1_percent_of_volume": {"a": 0.43, "c": 0.14}}, "structure": {"cell": {"a": 2.946, "c": 18.313}, "sites": [["Ag", "3a", 0, 0, 0], ["Ni", "3b", 0, 0, 0.5], ["O", "6c", 0, 0, 0.1124]], "relaxed_in": "r²SCAN+U (U = 2.4 eV on Ni)", "starting_structure": "a measured one from the Crystallography Open Database"}, "ground_state": {"method": "r²SCAN+U", "program": "dft", "energy_above_hull_meV_per_atom": 0, "magnetic_order": "ferromagnetic"}, "notes_on_the_results": {"notes": ["If it's really a metal, free electrons largely hide the infrared lines.", "Its harmonic spectrum, by frozen waves, has a mode of 64i cm⁻¹ at q = (1/4, 0, 1), so the crystal may distort at 0 K, and all of this is for the undistorted structure. r²SCAN can invent an imaginary mode in a magnetic metal: in our test it gave a stable ferromagnet (hcp Co) a large one, in two programs.", "The remaining notes are on the crystal's structure and ground state.", "The crystal comes out as a metal with its U, which suits insulators: a U favours moments, and an order of charges or orbitals that would open a gap can be missed."]}, "run_times": {"this_property": ["r²SCAN+U relaxation in a fixed cell, 5 runs (4 atoms, 5,324 k-points, spin-polarised): from 13 s (1 step) to 21 s (3 steps) on 16 vCPUs, summing to 84 s.", "r²SCAN+U finite-difference Γ-point phonons with their ground state, 3 runs (4 atoms, 5,324 k-points, spin-polarised): 4.2 to 4.3 min each on 16 vCPUs (AMD EPYC), summing to 13 min.", "Together these used 3.7 vCPU-hours."]}}